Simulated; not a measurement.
{"formula": "SrFeC", "space_group": "P4/nmm", "property": "one free layer's structure and bands, and the energy to peel it off the crystal", "method": {"name": "r²SCAN+rVV10", "program": "dft", "known_error": "Layers with moments or a Hubbard U are all but untested against measurement, and in our tests of r²SCAN+rVV10 on others its exfoliation energies lay within the wide scatter of measurements for three crystals and 35% under the one measurement for a fourth, and of gapless layers only graphene has been compared, whose work function it put 0.3 eV too low."}, "notes": ["The layer's values leave out spin–orbit coupling.", "The free layer keeps the order of spins that it has within the crystal, and no other was tried.", "r²SCAN can give a metal moments that the real one lacks, so the layer's may be false, and so may the bands that it has with them.", "The layer was relaxed with about 14 Å of vacuum between its images, keeping its symmetry, and wasn't tested for distortions or unstable vibrations. Its cell is converged to about 0.3% by its stress, with any steps made between relaxations in fixed cells.", "The space group and the ground state are the bulk crystal's, as are the sizes of the errors in the later notes, though their warnings about the method hold for the layer too.", "The remaining notes are on the crystal's structure and ground state.", "r²SCAN puts the magnetic metals Cr, Fe and Co too low in energy beside many of their compounds, so one that has been made can seem unstable, most of all where that element is among its competing phases.", "r²SCAN+rVV10 can give a metal moments that are too large, or that the real one lacks, and can choose the wrong order."], "caution": "Some of these results are doubtful; see the notes after them.", "structure": {"free_layer": {"layer_group_in_its_standard_setting": "p4/nmm", "cell": {"a": 3.483, "b": 3.483, "gamma": 90.0}, "columns": ["element", "x", "y", "height_Å", "moment_within_its_sphere_μB"], "atoms": [["Sr", 0.5, 0.5, -2.524, 0.0], ["Sr", 0.0, 0.0, 2.524, 0.0], ["Fe", 0.0, 0.5, 0.0, -1.15], ["Fe", 0.5, 0.0, 0.0, 1.15], ["C", 0.0, 0.0, -0.871, 0.0], ["C", 0.5, 0.5, 0.871, 0.0]], "relaxed_in": "r²SCAN+rVV10"}, "bulk_crystal": {"origin_choice": 2, "cell": {"a": 3.528, "c": 8.724}, "sites": [["Sr", "2c", 0.25, 0.25, 0.29], ["Fe", "2a", 0.75, 0.25, 0], ["C", "2c", 0.25, 0.25, 0.9048]], "relaxed_in": "r²SCAN+rVV10", "starting_structure": "a calculated one from the Open Quantum Materials Database"}}, "values": {"exfoliation_energy_meV_per_Å2": 83.3, "exfoliation_energy_meV_per_atom": 173, "layer_band_gap_eV": 0.0, "layer_states_at_fermi_level_per_eV_per_atom": 0.84, "layer_work_function_eV": 3.58, "layer_magnetic_order": "antiferromagnetic", "layer_thickness_between_outermost_nuclei_Å": 5.05, "layer_strain_when_freed_percent": -1.3, "layer_spacing_in_the_crystal_Å": 8.72, "shortest_contact_between_layers_Å": 4.43}, "ground_state": {"method": "r²SCAN+rVV10", "program": "dft", "energy_above_hull_meV_per_atom": 168, "magnetic_order": "antiferromagnetic"}, "notes_on_the_results": {"notes": ["Those differ slightly, which adds to the error of any difference between the runs, and can by itself fail a check.", "The shortest contact between the crystal's layers is Sr–Sr, which may be partly a chemical bond, unlike those in the van der Waals crystals of our tests."]}, "run_times": {"this_property": ["r²SCAN+rVV10 single point, 2 runs (6 atoms, 2,048 k-points, spin-polarised): 21 to 93 s each on 16 vCPUs (AMD EPYC).", "r²SCAN+rVV10 single point, 2 runs (6 atoms, 256 k-points, spin-polarised, cell with vacuum): 81 to 94 s each on 4 vCPUs (AMD EPYC).", "r²SCAN+rVV10 relaxation in a fixed cell, 3 runs (6 atoms, 256 k-points, spin-polarised, cell with vacuum, 5 steps): 85 to 92 s each on 16 vCPUs (AMD EPYC), summing to 4.5 min.", "r²SCAN+rVV10 single point with band energies (6 atoms, 256 k-points, bands at 120 k-points, spin-polarised, cell with vacuum): 44 s on 16 vCPUs (AMD EPYC).", "Together these used 2.1 vCPU-hours."]}}